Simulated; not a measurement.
{"property": "core-level binding energies and their shifts (XPS)", "surface": "bare Mo(110)", "species": "What this step leaves on the surface.", "step": "Dissociative adsorption, on bare Mo(110): CoCp(CO)₂ dissociates at its bond to CO", "equation": "CoCp(CO)₂ → Co(C₅H₅)(CO)* + CO*", "notation": "A star marks what is bound to the surface. Cp is cyclopentadienyl and CO is carbonyl.", "molecules": ["CoCp(CO)₂, dicarbonyl(cyclopentadienyl)cobalt"], "structure_from": "r²SCAN+rVV10 in our DFT code relaxed it, after a search with a learned potential. In that functional the step's energy is -4.97 eV, where a negative one is downhill. That doesn't show that the step occurs, and the product may have lower forms.", "series": ["Core levels after a step on several surfaces: CoCp(CO)₂ dissociates at its bond to CO, changing the surface", "Core levels after a step on bare Mo(110): CoCp(CO)₂ loses one CO after another, the first as it arrives from the gas, changing the number of ligands already lost"], "slab": "The slab was cut from the bulk crystal, with 4 atomic layers. The lowest 2 are held at the bulk's places. Here its cell has 64 Mo, Co, 7 C, 5 H and 2 O in all, on 1.12 nm², which makes 0.89 of the added species per nm².", "definition": "A binding energy is the energy that takes one electron out of that atom's core shell, with the other electrons relaxed and the nuclei held, as in the main line of an X-ray photoelectron spectrum (XPS). It counts from the Fermi level. For a shift from a gas, the clean face's work function is added. A shift is this line less the other, so that a positive one is a higher binding energy. Its initial-state part is the change in the depth of the shell's Kohn–Sham level without a hole, and its final-state part is the rest, which is negative where the hole is better screened. Satellites, multiplets and vibrations are left out.", "method": "Plane-wave PAW DFT in VASP 6.6.1, in r²SCAN, RPBE and PBEsol, all on that one structure, with a cutoff of 450 eV, real-space projectors, Gaussian smearing of 0.15 eV, a Γ-centred 3×3 mesh, and the Coulomb kernel cut off across the vacuum. The PAW files are Mo_sv, Co, C, H and O. Each energy is the difference of two self-consistent total energies, with and without the hole (ΔSCF). The hole is spherical and has no spin, and the rest of the core is frozen. The runs have no spin. The electron goes to the Fermi level. Our own classical correction, for a charge and its mirror image with the calculated dipole, takes out the repulsion of the hole's periodic images. Charges are Bader's, from critic2, and count the hole's own. They're only a rough guide to a shift, since a hole makes its atom's basin swell, and the border between two atoms of one element moves easily. So a species' gain of Bader electrons overstates what the hole draws from the slab, most of all where its atom is bonded to the surface. A bond here is a distance within about 0.4 Å of the sum of two covalent radii.", "scale": "The calculation gives only differences, so each functional is made to match one measured line of each element, which no shift depends on: Co 2p3/2 at 778.06 eV from the Fermi level in CoTe₂ (as given by Shelke et al., 2025); O 1s at 539.9 eV in H2O gas (as given by Ozaki et al., 2016); C 1s at 290.84 eV in CH4 gas (as given by Wang and Chong, 2025); Mo 3d5/2 at 227.9 eV from the Fermi level in molybdenum (as given by the X-Ray Data Booklet).", "known_errors": "Our lab check was on faces of metals, clean and with atoms or small molecules. r²SCAN missed 19 measured shifts of the substrate's own top atoms by 0.07 eV on average, or 20% of their mean size (RPBE by 0.06 eV and PBEsol by 0.06 eV), and by 0.1 at most, and had the right sign in 15 of the 15 of 0.2 eV or more. It missed 34 binding energies by 0.20 eV on average, or 0.05% (RPBE by 0.26 eV and PBEsol by 0.27 eV), and by 0.7 at most. In a change of those from one species or surface to another it missed by 0.29 eV, or 23% of the changes' mean size. That met our own marks. It had no case like this one, with such a species on this sort of substrate, so these values' errors may be larger. A transition metal's own line in a compound is less sure: r²SCAN missed 6 measured shifts of Ti, Cr, Fe and Co between gases by 0.45 eV on average, or 18% (HSE06 by 0.30 eV). The scale of Co is set in a metallic crystal, and carries over to other materials less well. On such scales r²SCAN's binding energies of gases were off from measurements by -0.1 to +0.1 eV for Sn, -1.2 to -0.3 eV for Ti, -1.1 to -0.3 eV for Cr, +0.3 to +0.4 eV for Fe and +0.2 to +0.9 eV for Co (at most 0.3%), and no other element was tested. A distance between such a line and another element's has that error too, and shifts between like compounds should be surer. On the molecules by which we chose the PAW files, r²SCAN's shifts differed on average from those of all-electron PySCF, whose whole core relaxes, by 0.04 eV for Co (5%; 2 molecules; 0.17 eV in the final-state part alone), 0.03 eV for O (2%; 8 molecules; 0.05 eV in the final-state part alone), 0.05 eV for C (1%; 10 molecules; 0.03 eV in the final-state part alone) and 0.17 eV for Mo (3%; 4 molecules; 0.04 eV in the final-state part alone). In tests on Al, Cu or Ru, a line moved by 0.02 eV on average and 0.07 at most with the holes twice as far apart, at the same coverage (6 holes, in PBEsol); by 0.01 eV on average and 0.02 at most with a finer k-mesh (6 holes, in PBEsol); by 0.04 eV on average and 0.14 at most with a cutoff of 600 eV and exact projectors (6 holes, in r²SCAN). At the top of a tall species the holes' distance moved one by 0.11 eV. No thicker slab of a metal was tested. No shift of a surface species from a free molecule was checked against measurements, and such a one also has the error of the face's vacuum level. The lines are for this coverage, and include the field of the species in the other cells. In three PBEsol tests outside metals, a quarter of the coverage moved a line by 0.14 to 0.37 eV, or 14 to 27% of the species' change to the vacuum level. A line also depends on its structure: bonds 0.02 Å shorter moved one molecule's Hf 4f by 0.22 eV.", "not_calculated": "The lines of 1 further sort of atom in or beside the species.", "substrate": {"about": "Its own lines are of a hole in a supercell of 64 atoms of the bulk crystal, at the slab's calculated lattice. The scales' crystals have lattices of their own, so even a pure metal's line can differ a little from the one that sets its scale.", "binding_energy_eV": {"Mo 3d5/2": {"r²SCAN": 227.9, "RPBE": 227.9, "PBEsol": 227.9}}, "clean_face's_work_function_eV": {"r²SCAN": 4.63, "RPBE": 4.45, "PBEsol": 4.74}, "work_function_with_the_species_in_r²SCAN_eV": 4.13}, "lines": [{"line": "Co 2p3/2", "atom": "Co1", "which_is": "Co in C6H5CoO, bonded to 6 C, and to 2 Mo of the surface", "atoms_like_it_with_itself": 1, "bond_lengths_ang": {"C": [1.9, 2.07, 2.07, 2.07, 2.08, 2.09], "surface Mo": [2.43, 2.62]}, "height_over_the_clean_face's_outermost_heavy_atom_ang": 1.9, "binding_energy_eV": {"r²SCAN": 778.83, "RPBE": 778.87, "PBEsol": 778.89}, "shifts": [{"from": "free CoCp(CO)2's Co bonded to 7 C", "eV": {"r²SCAN": -3.01, "RPBE": -3.02, "PBEsol": -2.8}, "initial-state_part_in_r²SCAN_eV": 0.29, "final-state_part_in_r²SCAN_eV": -3.3}], "in_r²SCAN": {"bader_charge_without_and_with_the_hole_e": [0.17, 0.12], "species'_gain_of_bader_electrons_with_the_hole": 0.98, "correction_for_the_hole's_images_already_included_eV": 0.0}}, {"line": "O 1s", "atom": "O2", "which_is": "O in C6H5CoO, bonded to C, and to 2 Mo of the surface", "atoms_like_it_with_itself": 1, "bond_lengths_ang": {"C": [1.35], "surface Mo": [2.16, 2.35]}, "height_over_the_clean_face's_outermost_heavy_atom_ang": 1.8, "binding_energy_eV": {"r²SCAN": 531.16, "RPBE": 531.21, "PBEsol": 531.39}, "shifts": [{"from": "free CoCp(CO)2's O bonded to C", "eV": {"r²SCAN": -3.23, "RPBE": -3.21, "PBEsol": -2.96}, "initial-state_part_in_r²SCAN_eV": 0.06, "final-state_part_in_r²SCAN_eV": -3.29}], "in_r²SCAN": {"bader_charge_without_and_with_the_hole_e": [-1.15, -0.76], "species'_gain_of_bader_electrons_with_the_hole": 0.82, "correction_for_the_hole's_images_already_included_eV": 0.0}}, {"line": "C 1s", "atom": "C3", "which_is": "C in C6H5CoO, bonded to O and Co, and to 3 Mo of the surface", "atoms_like_it_with_itself": 1, "bond_lengths_ang": {"O": [1.35], "Co": [1.9], "surface Mo": [2.07, 2.22, 2.28]}, "height_over_the_clean_face's_outermost_heavy_atom_ang": 1.3, "binding_energy_eV": {"r²SCAN": 284.4, "RPBE": 284.48, "PBEsol": 284.69}, "shifts": [{"from": "free CoCp(CO)2's C bonded to O and Co", "eV": {"r²SCAN": -3.8, "RPBE": -3.62, "PBEsol": -3.43}, "initial-state_part_in_r²SCAN_eV": -0.13, "final-state_part_in_r²SCAN_eV": -3.67}], "in_r²SCAN": {"bader_charge_without_and_with_the_hole_e": [-0.1, -0.66], "species'_gain_of_bader_electrons_with_the_hole": 1.08, "correction_for_the_hole's_images_already_included_eV": 0.0}}, {"line": "C 1s", "atom": "C4", "which_is": "C in CO, bonded to O, and to 3 Mo of the surface", "atoms_like_it_with_itself": 1, "bond_lengths_ang": {"O": [1.28], "surface Mo": [1.96, 2.26, 2.32]}, "height_over_the_clean_face's_outermost_heavy_atom_ang": 1.4, "binding_energy_eV": {"r²SCAN": 284.49, "RPBE": 284.52, "PBEsol": 284.75}, "shifts": [{"from": "free CoCp(CO)2's C bonded to O and Co", "eV": {"r²SCAN": -3.7, "RPBE": -3.58, "PBEsol": -3.38}, "initial-state_part_in_r²SCAN_eV": -0.05, "final-state_part_in_r²SCAN_eV": -3.65}], "in_r²SCAN": {"bader_charge_without_and_with_the_hole_e": [0.02, -0.56], "species'_gain_of_bader_electrons_with_the_hole": 1.11, "correction_for_the_hole's_images_already_included_eV": 0.0}}, {"line": "C 1s", "atom": "C5", "which_is": "C in C6H5CoO, bonded to H, 2 C and Co", "atoms_like_it_with_itself": 5, "bond_lengths_ang": {"H": [1.08], "C": [1.42, 1.42], "Co": [2.07]}, "height_over_the_clean_face's_outermost_heavy_atom_ang": 3.9, "binding_energy_eV": {"r²SCAN": 284.67, "RPBE": 284.65, "PBEsol": 284.71}, "shifts": [{"from": "free CoCp(CO)2's C bonded to H, 2 C and Co", "eV": {"r²SCAN": -1.6, "RPBE": -1.71, "PBEsol": -1.56}, "initial-state_part_in_r²SCAN_eV": 0.55, "final-state_part_in_r²SCAN_eV": -2.15}], "in_r²SCAN": {"bader_charge_without_and_with_the_hole_e": [-0.06, -1.23], "species'_gain_of_bader_electrons_with_the_hole": 0.8, "range_of_the_like_atoms'_initial-state_shifts_from_this_one_eV": [-0.05, 0.19], "correction_for_the_hole's_images_already_included_eV": -0.04}}, {"line": "O 1s", "atom": "O6", "which_is": "O in CO, bonded to C, and to 2 Mo of the surface", "atoms_like_it_with_itself": 1, "bond_lengths_ang": {"C": [1.28], "surface Mo": [2.29, 2.35]}, "height_over_the_clean_face's_outermost_heavy_atom_ang": 1.9, "binding_energy_eV": {"r²SCAN": 531.67, "RPBE": 531.68, "PBEsol": 531.85}, "shifts": [{"from": "free CoCp(CO)2's O bonded to C", "eV": {"r²SCAN": -2.72, "RPBE": -2.74, "PBEsol": -2.49}, "initial-state_part_in_r²SCAN_eV": 0.57, "final-state_part_in_r²SCAN_eV": -3.29}], "in_r²SCAN": {"bader_charge_without_and_with_the_hole_e": [-1.2, -0.79], "species'_gain_of_bader_electrons_with_the_hole": 0.87, "correction_for_the_hole's_images_already_included_eV": 0.0}}, {"line": "Mo 3d5/2", "atom": "Mo7", "which_is": "surface Mo bonded to 10 Mo, and to C and O of the species", "atoms_like_it_with_itself": 3, "bond_lengths_ang": {"Mo": "2.63 to 3.19", "species C": [2.32], "species O": [2.35]}, "height_over_the_clean_face's_outermost_heavy_atom_ang": 0.0, "binding_energy_eV": {"r²SCAN": 227.85, "RPBE": 227.83, "PBEsol": 227.84}, "shifts": [{"from": "the substrate's own line", "eV": {"r²SCAN": -0.04, "RPBE": -0.06, "PBEsol": -0.05}, "initial-state_part_in_r²SCAN_eV": 0.08, "final-state_part_in_r²SCAN_eV": -0.12}], "in_r²SCAN": {"bader_charge_without_and_with_the_hole_e": [0.26, -0.18], "range_of_the_like_atoms'_initial-state_shifts_from_this_one_eV": [-0.06, 0.07], "correction_for_the_hole's_images_already_included_eV": 0.0}}, {"line": "Mo 3d5/2", "atom": "Mo8", "which_is": "surface Mo bonded to 10 Mo, and to C and Co of the species", "atoms_like_it_with_itself": 1, "bond_lengths_ang": {"Mo": "2.60 to 3.28", "species C": [2.28], "species Co": [2.43]}, "height_over_the_clean_face's_outermost_heavy_atom_ang": 0.0, "binding_energy_eV": {"r²SCAN": 227.85, "RPBE": 227.83, "PBEsol": 227.83}, "shifts": [{"from": "the substrate's own line", "eV": {"r²SCAN": -0.05, "RPBE": -0.07, "PBEsol": -0.07}, "initial-state_part_in_r²SCAN_eV": -0.01, "final-state_part_in_r²SCAN_eV": -0.04}], "in_r²SCAN": {"bader_charge_without_and_with_the_hole_e": [0.26, -0.21], "correction_for_the_hole's_images_already_included_eV": 0.0}}, {"line": "Mo 3d5/2", "atom": "Mo9", "which_is": "surface Mo bonded to 10 Mo, and to O of the species", "atoms_like_it_with_itself": 1, "bond_lengths_ang": {"Mo": "2.69 to 3.18", "species O": [2.35]}, "height_over_the_clean_face's_outermost_heavy_atom_ang": 0.1, "binding_energy_eV": {"r²SCAN": 227.87, "RPBE": 227.84, "PBEsol": 227.85}, "shifts": [{"from": "the substrate's own line", "eV": {"r²SCAN": -0.03, "RPBE": -0.06, "PBEsol": -0.04}, "initial-state_part_in_r²SCAN_eV": 0.14, "final-state_part_in_r²SCAN_eV": -0.17}], "in_r²SCAN": {"bader_charge_without_and_with_the_hole_e": [0.2, -0.23], "correction_for_the_hole's_images_already_included_eV": 0.0}}, {"line": "Mo 3d5/2", "atom": "Mo10", "which_is": "surface Mo bonded to 10 Mo, and to Co of the species", "atoms_like_it_with_itself": 1, "bond_lengths_ang": {"Mo": "2.65 to 3.28", "species Co": [2.62]}, "height_over_the_clean_face's_outermost_heavy_atom_ang": 0.1, "binding_energy_eV": {"r²SCAN": 227.91, "RPBE": 227.87, "PBEsol": 227.88}, "shifts": [{"from": "the substrate's own line", "eV": {"r²SCAN": 0.01, "RPBE": -0.03, "PBEsol": -0.02}, "initial-state_part_in_r²SCAN_eV": 0.09, "final-state_part_in_r²SCAN_eV": -0.08}], "in_r²SCAN": {"bader_charge_without_and_with_the_hole_e": [0.09, -0.36], "correction_for_the_hole's_images_already_included_eV": 0.0}}], "agreement_of_the_functionals": {"shifts_whose_sign_they_agree_on": 6, "shifts_whose_sign_they_disagree_on": 0, "other_shifts_within_0.1_eV_of_zero_in_one_or_more": 4, "their_mean_span": "0.17 eV, or 9% of the shifts' mean size"}, "clean_face's_top_atoms'_binding_energies_in_r²SCAN_eV": ["Mo bonded to 10 Mo, 0.0 Å deep: 227.71", "Mo bonded to 14 Mo, 2.1 Å deep: 228.03"], "structure": {"about": "In Å, with z along the outward normal. The atoms with lines are numbered, and the rest of the species and the slab's nearest atoms follow.", "cell_ang": [[10.891, 0.0, 0.0], [-3.63, 10.268, 0.0], [0.0, 0.0, 21.0]], "atoms": ["Co1 0.00 0.00 0.00", "O2 -0.90 2.93 -0.13", "C3 -0.45 1.75 -0.59", "C4 -4.74 -0.49 -0.55", "C5 -0.21 0.42 2.02", "O6 -4.79 -1.65 -0.02", "Mo7 -3.35 -1.81 -1.87", "Mo8 1.25 0.92 -1.87", "Mo9 -2.45 3.46 -1.81", "Mo10 -0.71 -1.72 -1.84", "C -0.36 -1.70 1.14", "C 1.03 -1.34 1.20", "C 1.11 -0.03 1.74", "C -1.12 -0.62 1.66", "H -0.75 -2.67 0.83", "H 1.86 -1.98 0.94", "H 2.02 0.54 1.90", "H -0.49 1.39 2.39", "H -2.20 -0.57 1.72", "Mo -4.30 0.87 -1.89", "Mo -1.64 0.79 -2.00", "Mo 0.28 3.40 -1.88", "Mo -6.16 -1.67 -1.86", "Mo 3.84 0.91 -1.90", "Mo -4.30 -2.99 -4.03", "Mo 2.08 2.17 -4.09", "Mo -2.43 -4.33 -1.93", "Mo -3.36 5.98 -1.93", "Mo -1.57 -2.99 -4.07", "Mo -1.55 4.72 -4.03", "Mo 2.07 -1.68 -1.84", "Mo -5.17 3.44 -1.91", "Mo 0.24 -0.42 -4.04", "Mo -2.50 -0.44 -4.10", "Mo -3.36 2.19 -4.10", "Mo 2.97 3.43 -1.94", "Mo 2.97 -0.41 -4.04", "Mo -5.20 -4.30 -1.96", "Mo 1.15 -2.97 -4.04", "Mo -4.27 4.71 -4.05", "Mo -0.68 6.05 -1.94", "Mo -0.64 2.17 -4.07", "Mo -5.21 -0.42 -4.07"]}, "run_times": ["the ground state of a slab in VASP, in PBEsol and then RPBE and then r²SCAN (79 atoms): 3,601 s on 16 vCPUs (AMD EPYC).", "a core hole of a slab in VASP, in PBEsol and then RPBE and then r²SCAN, 10 runs (79 atoms): 2,347 to 9,354 s each on 16 vCPUs (AMD EPYC, Intel Xeon)."]}